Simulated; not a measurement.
{"material": "amorphous Si₆₅Al₃₅ oxynitride with 53% N", "nominal_atomic_percent": {"Al": 14.33, "N": 31.3, "O": 27.76, "Si": 26.61}, "how_its_cells_were_made": "The learned potential PET-MAD-S 1.6 cooled 6 melts of about 102 atoms (starting temperature 3800 to 4200 K) at 84 to 91 K/ps, with its pressure corrected to DFT's, to 45% of their starting temperature, and then to 300 K in a few ps. VASP, in r²SCAN+rVV10 without spin, then relaxed each glass's atoms and volume at 0 K. Springs kept the hot anions from pairing. So fast a quench leaves more disorder than a real glass has, and the composition may really crystallise or unmix.", "cell": "Number 1 of 6. One cell's values scatter about the glass's.", "atoms_in_the_cell": {"Al": 15, "N": 33, "O": 29, "Si": 28}, "structure": {"method": "A learned potential's quench, last relaxed in r²SCAN+rVV10 by our DFT code.", "cubic_cell_side_angstrom": 10.692, "positions_angstrom": {"Al": [[5.98, 6.39, 3.63], [4.22, 7.5, 1.59], [10.52, 8.87, 7.88], [5.5, 4.6, 8.04], [9.08, 3.72, 0.87], [7.92, 8.33, 5.83], [2.34, 5.48, 7.03], [1.49, 1.01, 3.68], [4.77, 2.47, 5.97], [8.34, 1.39, 10.3], [10.08, 3.21, 8.47], [7.01, 7.87, 9.89], [6.63, 1.43, 2.11], [3.5, 0.75, 8.68], [2.87, 3.31, 8.47]], "N": [[8.81, 3.02, 4.5], [2.49, 7.47, 2.19], [4.3, 6.19, 7.71], [2.22, 2.38, 2.65], [9.73, 9.32, 2.1], [7.29, 10.5, 2.63], [1.41, 9.59, 1.0], [1.32, 8.79, 6.74], [10.48, 3.54, 2.09], [2.16, 10.19, 8.89], [6.2, 7.29, 5.64], [0.83, 6.23, 6.26], [2.51, 5.11, 8.99], [4.4, 6.28, 0.14], [7.54, 0.47, 8.86], [8.73, 6.65, 6.0], [8.75, 8.96, 4.36], [6.85, 7.38, 2.22], [2.67, 7.84, 9.26], [8.47, 7.07, 10.59], [4.17, 8.86, 6.97], [0.69, 8.16, 3.93], [10.66, 8.73, 9.86], [6.35, 1.5, 0.23], [10.06, 0.96, 3.81], [2.23, 4.64, 0.99], [2.5, 10.18, 3.41], [6.86, 5.05, 4.47], [4.33, 5.88, 2.78], [4.86, 9.08, 2.23], [6.68, 9.33, 0.16], [10.4, 2.15, 6.91], [4.6, 3.41, 1.41]], "O": [[8.91, 9.32, 7.27], [4.65, 1.02, 2.51], [7.95, 4.92, 1.33], [3.82, 2.25, 9.7], [0.85, 3.37, 9.52], [0.14, 5.82, 10.4], [4.48, 0.88, 6.86], [6.61, 9.84, 6.56], [4.33, 3.49, 7.36], [4.12, 2.86, 4.4], [4.83, 10.49, 9.27], [9.45, 6.69, 2.57], [1.74, 1.48, 5.3], [6.92, 5.07, 7.26], [10.01, 7.13, 8.22], [8.45, 2.18, 1.73], [4.93, 10.29, 4.65], [1.92, 3.81, 6.75], [1.78, 5.0, 3.52], [6.36, 7.74, 8.33], [8.33, 0.83, 6.09], [2.27, 1.77, 7.85], [6.47, 2.71, 3.2], [9.72, 4.69, 7.73], [8.97, 2.99, 9.9], [9.73, 0.44, 0.08], [6.47, 2.7, 5.83], [5.73, 3.97, 9.66], [2.85, 6.99, 4.94]], "Si": [[3.58, 6.42, 9.33], [8.17, 6.5, 1.53], [9.97, 7.1, 9.88], [6.24, 0.02, 9.94], [7.86, 10.62, 7.34], [9.98, 6.02, 6.92], [9.46, 1.8, 5.51], [6.54, 9.1, 1.88], [1.38, 4.75, 10.22], [4.99, 10.16, 6.23], [1.78, 9.07, 10.1], [1.44, 3.86, 2.34], [2.66, 8.93, 7.82], [3.96, 4.99, 1.24], [9.81, 8.07, 3.34], [1.73, 8.89, 2.62], [1.35, 7.64, 5.44], [5.27, 7.51, 7.11], [1.37, 2.27, 6.59], [3.93, 2.51, 2.83], [5.17, 2.78, 10.58], [7.09, 3.39, 4.5], [4.17, 10.26, 3.2], [10.41, 9.8, 0.63], [7.24, 5.85, 5.9], [2.74, 6.31, 3.42], [9.51, 2.49, 3.01], [8.84, 10.26, 3.27]]}}, "density": {"method": "The volume that VASP's r²SCAN+rVV10 gave after the learned potential's quench.", "known_error": "It was 4% from the measured density (root mean square) in 45 oxide glasses and dense films.", "g_per_cm3": 2.88}, "thermal_conductivity": {"method": "Calculated by the harmonic theory of Allen and Feldman, in r²SCAN+rVV10 without spin, by our plane-wave PAW DFT code. That relaxed the cell's atoms again at its volume, to 0.003 eV/Å, and found its force constants by perturbation theory, at 500 eV and Γ. They were interpolated to 4×4×4 wavevectors, with the long-ranged forces of the Born charges. A mode's diffusivity sums its couplings to the others by the heat flux, and we gave that sum's delta function a Gaussian's standard deviation of 1.6 meV, which is four spacings of the lower half of the modes. The modes have Bose–Einstein statistics, and the structure is frozen at every temperature. Anharmonicity, the long free paths of sound waves, any electrons' heat and a film's interfaces are left out.", "known_error": "It usually reads low, and it failed its check on films. For about 55 bulk oxide glasses at room temperature, it gave a median 0.8 of the measured value, and 0.65 to 1.1 for eight in ten. About a quarter of those were measured as diffusivities, which we multiplied by our own heat capacities. For 19 oxide and nitride films the median was 0.8 too, but that range was 0.5 to 1.6, and it predicted the changes between one laboratory's films no better than assuming none. In–Zn and In–Ga–Zn oxides read 0.45 to 0.75, and no oxide of Hf or Zr could be checked. Other temperatures are nearly unchecked, and the cold values can be much lower still, as Si₃N₄'s was at 100 K.", "cautions": ["Some of these results are doubtful; see the notes after them."], "at_300_k_w_per_m_k": 1.25, "along_x_y_and_z_at_300_k_w_per_m_k": [1.21, 1.23, 1.31], "by_temperature_w_per_m_k": {"100 K": 0.499, "150 K": 0.775, "200 K": 0.983, "250 K": 1.14, "300 K": 1.25, "400 K": 1.41, "500 K": 1.51, "600 K": 1.57}, "notes_on_the_results": {"cautions": ["In this cell, halving or doubling the Gaussian changes the value at 100 K by 11%."]}}, "dielectric_response": {"method": "Perturbation theory in r²SCAN+rVV10 by our DFT code, on a shifted 2×2×2 mesh, with the ions' part from the harmonic modes at Γ. One soft mode can dominate that part in a cell.", "known_error": "These weren't themselves checked against measurements. In 356 oxide cells both constants were a median 2% above those of a method in VASP, whose static constant erred by about 25% against measured oxides. That one was 1.6 to 1.8 times too high for five of nine films with much La or Zr, and only 0.4 to 0.6 of the four highest measured constants, those of Nb₂O₅, SrTa₂O₆, LaLuO₃ and a bismuth borate.", "electronic_dielectric_constant": 3.31, "static_dielectric_constant": 7.66, "mean_born_charges_e": {"Al": 2.84, "N": -2.26, "O": -1.93, "Si": 3.14}}, "run_times": ["r²SCAN+rVV10 relaxation, perturbation theory with a field and Allen–Feldman sums in our DFT code (105 atoms): 301 s on 16 vCPUs (AMD EPYC)."]}